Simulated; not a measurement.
{"formula": "Y2Pt3CuGe4", "space_group": "P-4m2", "property": "relaxed structure and formation energy", "method": {"name": "r²SCAN", "program": "our DFT code", "known_error": "On alloys and other crystals with few anions or none in our tests, it missed measured formation enthalpies by 0.05 eV per atom and volumes by 1.5% on average. Its competing phases and elements may have used any of our builds. Put on one zero, their energies agreed within 0.13 meV per atom in nine of ten, but about one magnetic run in fifty ended in another state."}, "notes": ["A learned potential took the relaxation's first steps, and DFT finished it. No distortion of lower symmetry was looked for, except any that an order of spins or orbitals brings, so the crystal may be unstable against one.", "The values with spin–orbit coupling rest on a further run, with no atom moved. All the others leave it out. In our tests on six compounds, our DFT code and VASP differed by 0.01 eV per atom on average in the coupling's effect on the formation energy.", "The hull is built from a list of measured and predicted phases of these elements, in the same method. Most of those were relaxed by a learned potential and then loosely by DFT, which in a few left the potential's cell as it was.", "In our tests the cohesive energies of 22 transition metals missed by 0.4 eV per atom on average, and a compound carries its elements' errors in proportion.", "The states at the Fermi level are averaged over about 0.1 eV.", "A label such as Pt1 counts that element's sites, in the structure's order.", "The formation energy is relative to hcp Y (ferromagnetic in r²SCAN, unlike the real metal; the moments lower that metal by about 40 meV per Y atom), fcc Pt, fcc Cu and diamond Ge.", "Our list of phases has no other structure of this formula, so none was compared."], "values": {"formation_energy_eV_per_atom": -0.85, "energy_above_hull_meV_per_atom": 1, "cohesive_energy_eV_per_atom": 5.32, "band_gap_eV": 0.0, "states_at_fermi_level_per_eV_per_atom": 0.42, "unenhanced_sommerfeld_coefficient_mJ_per_K2_per_mol_of_atoms": 1.0, "density_g_per_cm3": 10.25, "volume_Å3_per_atom": 18.11, "magnetic_order": "none", "formation_energy_with_spin_orbit_eV_per_atom": -0.84, "band_gap_with_spin_orbit_eV": 0.0, "states_at_fermi_level_with_spin_orbit_per_eV_per_atom": 0.43, "dimensions_of_bonding": 3, "is_polar": false, "nearest_neighbours_Å": {"Pt–Ge": 2.43, "Cu–Ge": 2.5, "Y–Ge": 3.16}, "neighbours": {"Y": "8 Ge (4 at 3.16 and 4 at 3.41 Å), 6 Pt (4 at 3.23 and 2 at 3.25 Å) and 2 Cu at 3.25 Å [1 more Ge at 3.86 Å]", "Pt1": "4 Ge at 2.50 Å, 4 Cu at 2.95 Å and 4 Y at 3.25 Å", "Pt2": "5 Ge (1 at 2.43 and 4 at 2.50 Å) and 4 Y at 3.23 Å", "Cu": "4 Ge at 2.50 Å, 4 Pt at 2.95 Å and 4 Y at 3.25 Å", "Ge1 and Ge2": "4 Pt at 2.50 Å, 4 Ge at 2.95 Å and 4 Y at 3.41 Å [distorted cuboctahedron]", "Ge3": "3 Pt (1 at 2.43 and 2 at 2.50 Å), 2 Cu at 2.50 Å and 4 Y at 3.16 Å"}, "lowest_mixture_of_other_formulas": [{"formula": "YPt2Ge2", "space_group": "P2_1/c", "share_of_atoms": 0.75, "formation_energy_eV_per_atom": -0.951, "structure_is_by_analogy": true}, {"formula": "YCu2Ge2", "space_group": "I4/mmm", "share_of_atoms": 0.25, "formation_energy_eV_per_atom": -0.552, "structure_is_from": "the Materials Project"}], "energy_above_that_mixture_meV_per_atom": 1}, "structure": {"cell": {"a": 4.178, "c": 10.374}, "sites": [["Y", "2g", 0, 0.5, 0.2399], ["Pt", "1a", 0, 0, 0], ["Pt", "2g", 0, 0.5, 0.6331], ["Cu", "1b", 0.5, 0.5, 0], ["Ge", "1c", 0.5, 0.5, 0.5], ["Ge", "1d", 0, 0, 0.5], ["Ge", "2g", 0, 0.5, 0.8677]], "relaxed_in": "r²SCAN", "before_relaxation": {"source": "a calculated one from the Alexandria database", "space_group": "P-4m2", "cell": {"a": 4.169, "c": 10.671}, "sites": [["Y", "2g", 0, 0.5, 0.2358], ["Pt", "1a", 0, 0, 0], ["Pt", "2g", 0, 0.5, 0.6373], ["Cu", "1b", 0.5, 0.5, 0], ["Ge", "1c", 0.5, 0.5, 0.5], ["Ge", "1d", 0, 0, 0.5], ["Ge", "2g", 0, 0.5, 0.8672]]}}, "notes_on_the_results": {"notes": ["The relaxed crystal is itself among the listed phases, one from Alexandria.", "No lower state came from starting with parallel spins."]}, "run_times": {"relaxation_and_ground_state": ["The learned potential PET-MAD, first guess at the structure, which DFT may not use (10 atoms): 14 s on 4 vCPUs (AMD EPYC).", "Our DFT code, r²SCAN single point, 5 runs (10 atoms): from 13 s (196 k-points, light settings) to 24 s (486 k-points) on 4 vCPUs (AMD EPYC), summing to 87 s.", "Our DFT code, r²SCAN relaxation (10 atoms, 200 k-points, 6 steps): 29 s on 4 vCPUs (AMD EPYC).", "Our DFT code, r²SCAN single point with band energies (10 atoms, 256 k-points, bands at 126 k-points): 13 s on 16 vCPUs (AMD EPYC).", "Our DFT code, r²SCAN single point with density of states (10 atoms, 147 k-points, 1,176-point k-mesh for the density of states): 29 s on 4 vCPUs (AMD EPYC).", "Our DFT code, r²SCAN+SOC single point with density of states (10 atoms, 147 k-points, 1,176-point k-mesh for the density of states): 39 s on 16 vCPUs (AMD EPYC).", "Together these used 24 vCPU-minutes."]}}